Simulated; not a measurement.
{"formula": "LaNi2Si2N", "space_group": "I4/mmm", "property": "relaxed structure and formation energy", "method": {"name": "r²SCAN", "program": "dft", "known_error": "On alloys and other crystals with few anions or none in our tests, it missed measured formation enthalpies by 0.05 eV per atom and volumes by 1.5% on average. Its competing phases and elements may have used one too. Put on one zero, their energies agreed within 0.13 meV per atom in nine of ten, but about one magnetic run in fifty ended in another state."}, "notes": ["A learned potential took the relaxation's first steps, and DFT finished it. No distortion of lower symmetry was looked for, except any that an order of spins or orbitals brings, so the crystal may be unstable against one.", "The hull is built from a list of measured and predicted phases of these elements, in the same method. Most of those were relaxed by a learned potential and then loosely by DFT, which in a few left the potential's cell as it was.", "In our tests the cohesive energies of 22 transition metals missed by 0.4 eV per atom on average, and a compound carries its elements' errors in proportion.", "The states at the Fermi level are averaged over about 0.1 eV.", "Our list of phases has no other structure of this formula, so none was compared."], "values": {"formation_energy_eV_per_atom": -0.968, "energy_above_hull_meV_per_atom": 25, "cohesive_energy_eV_per_atom": 5.53, "band_gap_eV": 0.0, "states_at_fermi_level_per_eV_per_atom": 0.49, "unenhanced_sommerfeld_coefficient_mJ_per_K2_per_mol_of_atoms": 1.16, "density_g_per_cm3": 6.28, "volume_Å3_per_atom": 14.38, "magnetic_order": "none", "dimensions_of_bonding": 3, "is_polar": false, "nearest_neighbours_Å": {"Si–N": 1.74, "Ni–Si": 2.26, "La–N": 2.71}, "neighbours": {"La": "4 N at 2.71 Å, 8 Si at 3.22 Å, 8 Ni at 3.51 Å and 4 La at 3.83 Å", "Ni": "4 Si at 2.26 Å and 4 Ni at 2.71 Å", "Si": "1 N at 1.74 Å, 4 Ni at 2.26 Å and 4 La at 3.22 Å", "N": "2 Si at 1.74 Å (180° apart) and 4 La at 2.71 Å [NSi₂La₄ octahedron]"}, "shortest_distances_of_other_pairs_Å": {"Si–Si": 3.48}, "lowest_mixture_of_other_formulas": [{"formula": "LaNi5Si3", "space_group": "Cmcm", "share_of_atoms": 0.447, "formation_energy_eV_per_atom": -0.698, "structure_is_from": "Alexandria"}, {"formula": "La3Si6N11", "space_group": "P4bm", "share_of_atoms": 0.213, "formation_energy_eV_per_atom": -1.529, "structure_is_from": "the Materials Project"}, {"formula": "LaNiSiN", "space_group": "P4/nmm", "share_of_atoms": 0.199, "formation_energy_eV_per_atom": -1.196, "structure_is_from": "Alexandria"}, {"formula": "LaNiSi2", "space_group": "Cmcm", "share_of_atoms": 0.142, "formation_energy_eV_per_atom": -0.832, "structure_is_from": "the Materials Project"}], "energy_above_that_mixture_meV_per_atom": 25}, "structure": {"cell": {"a": 3.833, "c": 11.746}, "sites": [["La", "2a", 0, 0, 0], ["Ni", "4d", 0, 0.5, 0.25], ["Si", "4e", 0, 0, 0.3517], ["N", "2b", 0, 0, 0.5]], "relaxed_in": "r²SCAN", "before_relaxation": {"source": "a calculated one, made by putting other elements into a structure from the Materials Project or the Crystallography Open Database and relaxing it with the learned potential PET-OMat", "space_group": "I4/mmm", "cell": {"a": 3.835, "c": 11.854}, "sites": [["La", "2a", 0, 0, 0], ["Ni", "4d", 0, 0.5, 0.25], ["Si", "4e", 0, 0, 0.353], ["N", "2b", 0, 0, 0.5]]}}, "notes_on_the_results": {"notes": ["Through its 4 N, La shares edges with 4 La, and corners with 4 La (La–N–La 180°). That count leaves out Ni and Si.", "The formation energy is relative to double hcp La, ferromagnetic fcc Ni, diamond Si and N₂ molecules.", "No lower state came from starting with parallel or opposed spins. The first, coarse run had moments, which died in the relaxation."]}, "run_times": {"relaxation_and_ground_state": ["r²SCAN single point, 12 runs: from 5 s (6 atoms, 400 k-points, light settings) to 13 s (12 atoms, 200 k-points, spin-polarised, light settings) on 4 vCPUs (AMD EPYC), summing to 1.8 min.", "r²SCAN relaxation, 2 runs (6 atoms, 512 k-points, spin-polarised, 5 steps): 8 to 10 s each on 16 vCPUs.", "r²SCAN single point with band energies (6 atoms, 512 k-points, bands at 210 k-points): 10 s on 4 vCPUs (AMD EPYC).", "Together these used 12 vCPU-minutes."]}}